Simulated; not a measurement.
{"formula": "K2WSe4", "space_group": "Pnma", "property": "electric field gradients and quadrupole couplings", "method": {"name": "r²SCAN+rVV10", "program": "dft", "known_error": "In our tests on 74 crystals, 83 quadrupole couplings of various elements lay typically 10% from the measured ones, and within 25% four times in five, though small ones can be far off."}, "notes": ["The gradients are for atoms at rest. Vzz is the tensor's principal value of largest size. A coupling is the size of eQVzz/h, for the isotope's tabulated quadrupole moment Q (Stone, IAEA, INDC(NDS)-0833, 2021). A site's number counts its element's sites in the structure's order.", "Spin–orbit coupling is left out, which can move the gradients at and beside W. In our tests it moved some heavy elements' by next to nothing, and Bi's in Bi₂Se₃ by over half.", "We haven't compared a gradient at W with measurement, so the known error doesn't cover it.", "The remaining notes are on the crystal's structure and ground state.", "The gap in r²SCAN+rVV10 is typically 20 to 30% too narrow, by our tests."], "caution": "Some of these results are doubtful; see the notes after them.", "values": {"sites": {"K1": {"Vzz_1e21_V_per_m2": -1.23, "asymmetry": 0.19, "Vzz_axis": "towards a neighbouring Se", "isotope": "39K", "quadrupole_coupling_size_MHz": 1.8, "highest_NQR_line_MHz": 0.904}, "K2": {"Vzz_1e21_V_per_m2": 0.3, "asymmetry": 0.03, "Vzz_axis": "along c", "isotope": "39K", "quadrupole_coupling_size_MHz": 0.442, "highest_NQR_line_MHz": 0.221}, "W": {"Vzz_1e21_V_per_m2": 3.94, "asymmetry": 0.27}, "Se1": {"Vzz_1e21_V_per_m2": 3.05, "asymmetry": 0.02}, "Se2": {"Vzz_1e21_V_per_m2": 3.04, "asymmetry": 0.12}, "Se3": {"Vzz_1e21_V_per_m2": -1.03, "asymmetry": 0.97}}}, "structure": {"cell": {"a": 9.687, "b": 7.112, "c": 12.518}, "sites": [["K", "4c", 0.0516, 0.25, 0.1553], ["K", "4c", 0.3402, 0.25, 0.8828], ["W", "4c", 0.2506, 0.25, 0.5655], ["Se", "4c", 0.2213, 0.25, 0.3818], ["Se", "4c", 0.4839, 0.25, 0.6128], ["Se", "8d", 0.142, 0.5102, 0.6361]], "relaxed_in": "r²SCAN+rVV10", "starting_structure": "a measured one from the Crystallography Open Database"}, "ground_state": {"method": "r²SCAN+rVV10", "program": "dft", "energy_above_hull_meV_per_atom": 0, "magnetic_order": "none"}, "notes_on_the_results": {"notes": ["Where the asymmetry is near 1, Vzz's sign and axis say little."]}, "run_times": {"this_property": ["r²SCAN+rVV10 single point with electric field gradients (28 atoms, 54 k-points): 29 s on 16 vCPUs (AMD EPYC)."]}}